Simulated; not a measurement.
{"formula": "Fe4CoRhSi2", "space_group": "P-4m2", "property": "relaxed structure and formation energy", "method": {"name": "r²SCAN", "program": "dft", "known_error": "On magnetic metals in our tests, it missed measured formation enthalpies by 0.08 eV per atom and volumes by 2% on average. Its competing phases and elements may have used any of our builds. Put on one zero, their energies agreed within 0.13 meV per atom in nine of ten, but about one magnetic run in fifty ended in another state."}, "notes": ["A learned potential took the relaxation's first steps, and DFT finished it. No distortion of lower symmetry was looked for, except any that an order of spins or orbitals brings, so the crystal may be unstable against one.", "The hull is built from a list of measured and predicted phases of these elements, in the same method. Most of those were relaxed by a learned potential and then loosely by DFT, which in a few left the potential's cell as it was.", "In our tests the cohesive energies of 22 transition metals missed by 0.4 eV per atom on average, and a compound carries its elements' errors in proportion.", "The states at the Fermi level are averaged over about 0.1 eV.", "A label such as Fe1 counts that element's sites, in the structure's order.", "Our list of phases has no other structure of this formula, so none was compared.", "r²SCAN puts the magnetic metals Cr, Fe and Co too low in energy beside many of their compounds, so one that has been made can seem unstable, most of all where that element is among its competing phases. In our tests, the formation energies of CoSb, Co₂P, Zr₂Co, HfCo₂, FeGe, FeSi and Cr₃Si lay about 0.1 to 0.2 eV per atom above measured ones, but those of Pt's alloys with Cr or Fe (CrPt₃, FePt, FePt₃ and Fe₃Pt) lay about as far below.", "r²SCAN can give a metal moments that are too large, or that the real one lacks, and can choose the wrong order."], "structure": {"cell": {"a": 3.996, "c": 5.708}, "sites": [["Fe", "1a", 0, 0, 0], ["Fe", "1c", 0.5, 0.5, 0.5], ["Fe", "2g", 0, 0.5, 0.2356], ["Co", "1b", 0.5, 0.5, 0], ["Rh", "1d", 0, 0, 0.5], ["Si", "2g", 0, 0.5, 0.7565]], "relaxed_in": "r²SCAN", "before_relaxation": {"source": "a calculated one from the Open Quantum Materials Database", "space_group": "P-4m2", "cell": {"a": 4.014, "c": 5.713}, "sites": [["Fe", "1a", 0, 0, 0], ["Fe", "1c", 0.5, 0.5, 0.5], ["Fe", "2g", 0, 0.5, 0.2355], ["Co", "1b", 0.5, 0.5, 0], ["Rh", "1d", 0, 0, 0.5], ["Si", "2g", 0, 0.5, 0.7564]]}}, "values": {"formation_energy_eV_per_atom": -0.359, "energy_above_hull_meV_per_atom": 38, "cohesive_energy_eV_per_atom": 5.13, "band_gap_eV": 0.0, "states_at_fermi_level_per_eV_per_atom": 0.45, "unenhanced_sommerfeld_coefficient_mJ_per_K2_per_mol_of_atoms": 1.07, "density_g_per_cm3": 8.04, "volume_Å3_per_atom": 11.39, "magnetic_order": "ferromagnetic", "kind_of_order_is_decided_in_this_method": true, "net_moment_μB_per_formula_unit": 10.34, "dimensions_of_bonding": 3, "is_polar": false, "nearest_neighbours_Å": {"Fe–Co": 2.41, "Fe–Fe": 2.41, "Fe–Si": 2.43, "Rh–Si": 2.48}, "neighbours": {"Fe1": "4 Fe at 2.41 Å, 4 Si at 2.43 Å, 4 Co at 2.83 Å and 2 Rh at 2.85 Å", "Fe2": "4 Si at 2.48 Å, 4 Fe at 2.50 Å, 4 Rh at 2.83 Å and 2 Co at 2.85 Å", "Fe3": "4 Fe (2 at 2.41 and 2 at 2.50 Å), 2 Co at 2.41 Å, 2 Rh at 2.50 Å and 5 Si (1 at 2.74 and 4 at 2.83 Å)", "Co": "10 Fe (4 at 2.41, 4 at 2.83 and 2 at 2.85 Å) and 4 Si at 2.43 Å", "Rh": "4 Si at 2.48 Å and 10 Fe (4 at 2.50, 4 at 2.83 and 2 at 2.85 Å)", "Si": "9 Fe at 2.43 to 2.83 Å, 2 Co at 2.43 Å and 2 Rh at 2.48 Å"}, "shortest_distances_of_other_pairs_Å": {"Si–Si": 3.96, "Co–Co": 4.0, "Rh–Rh": 4.0}, "lowest_mixture_of_other_formulas": [{"formula": "Fe2RhSi", "space_group": "P4/nmm", "share_of_atoms": 0.5, "formation_energy_eV_per_atom": -0.466, "structure_is_from": "our own calculations"}, {"formula": "Fe3Co3Si2", "space_group": "R3m", "share_of_atoms": 0.333, "formation_energy_eV_per_atom": -0.383, "structure_is_from": "the Materials Project"}, {"formula": "Fe3Si", "space_group": "Pm-3n", "share_of_atoms": 0.167, "formation_energy_eV_per_atom": -0.217, "structure_is_from": "our own calculations"}], "energy_above_that_mixture_meV_per_atom": 38}, "notes_on_the_results": {"notes": ["The formation energy is relative to ferromagnetic bcc Fe, ferromagnetic fcc Co (lower in r²SCAN than its usual form), fcc Rh and diamond Si.", "The Fe₃Si in the mixture lies 15 meV per atom below a measured form, which is in space group Fm-3m (COD 9015475)."]}, "run_times": {"relaxation_and_ground_state": ["The learned potential PET-OMat, first guess at the structure, which DFT may not use (8 atoms): 9 s on 4 vCPUs (AMD EPYC).", "r²SCAN single point, 19 runs (8 atoms): from 9 s (384 k-points, light settings) to 41 s (972 k-points, spin-polarised) on 4 vCPUs (AMD EPYC), summing to 7.0 min.", "r²SCAN single point, 5 runs (16 atoms, spin-polarised): from 13 s (196 k-points, light settings) to 53 s (200 k-points, light settings) on 16 vCPUs (AMD EPYC), summing to 2.5 min.", "r²SCAN relaxation, 3 runs (spin-polarised): from 14 s (8 atoms, 392 k-points, 5 steps) to 77 s (16 atoms, 196 k-points, 9 steps) on 16 vCPUs (AMD EPYC), summing to 1.9 min.", "r²SCAN single point (8 atoms, 294 k-points, spin-polarised, light settings): 2.8 min on 4 vCPUs (AMD EPYC).", "r²SCAN single point with band energies (8 atoms, 972 k-points, bands at 233 k-points, spin-polarised): 22 s on 16 vCPUs (AMD EPYC).", "r²SCAN single point with band energies (8 atoms, 972 k-points, bands at 3 k-points, spin-polarised): 39 s on 4 vCPUs (AMD EPYC).", "Together these used 2.0 vCPU-hours."]}}